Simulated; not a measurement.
{"material": "amorphous In₃₉Sn₃₉Ga₂₂ oxide", "nominal_atomic_percent": {"Ga": 8.16, "In": 14.47, "O": 62.89, "Sn": 14.47}, "how_its_cells_were_made": "The learned potential PET-MAD-S 1.6 cooled 6 melts of about 97 atoms (starting temperature 3600 to 4200 K) at 79 to 91 K/ps, with its pressure corrected to DFT's, to 45% of their starting temperature, and then to 300 K in a few ps. VASP, in r²SCAN+rVV10 without spin, then relaxed each glass's atoms and volume at 0 K. Springs kept the hot anions from pairing. So fast a quench leaves more disorder than a real glass has, and the composition may really crystallise or unmix.", "cell": "Number 3 of 6. One cell's values scatter about the glass's.", "atoms_in_the_cell": {"Ga": 8, "In": 14, "O": 61, "Sn": 14}, "structure": {"method": "A learned potential's quench, last relaxed in r²SCAN+rVV10 by our DFT code.", "cubic_cell_side_angstrom": 10.71, "positions_angstrom": {"Ga": [[4.62, 9.34, 4.22], [5.79, 5.69, 9.33], [10.63, 8.48, 3.6], [10.62, 0.85, 1.96], [10.38, 8.05, 0.77], [1.25, 2.53, 7.54], [2.6, 7.64, 10.29], [4.01, 4.75, 0.7]], "In": [[7.11, 4.03, 6.48], [2.72, 6.83, 4.45], [7.47, 6.6, 4.28], [0.53, 0.38, 9.5], [3.92, 2.55, 9.16], [2.51, 5.24, 8.06], [9.59, 1.43, 6.06], [7.64, 8.4, 9.88], [4.73, 4.27, 3.91], [7.07, 4.37, 1.16], [10.06, 4.9, 9.76], [1.68, 2.87, 0.67], [7.75, 9.6, 2.57], [9.87, 5.1, 2.39]], "O": [[7.9, 5.88, 2.43], [5.97, 9.17, 0.53], [2.04, 1.03, 6.6], [1.47, 0.66, 0.84], [9.66, 6.93, 9.99], [4.24, 7.88, 5.53], [8.72, 8.96, 0.9], [0.38, 4.54, 0.77], [1.62, 7.98, 1.09], [3.3, 9.36, 10.34], [0.29, 5.08, 4.1], [10.34, 7.15, 2.38], [0.81, 2.45, 2.66], [0.45, 3.07, 5.77], [3.65, 3.08, 1.56], [5.25, 5.43, 2.06], [3.04, 3.31, 7.41], [3.97, 6.62, 0.25], [8.91, 8.96, 8.25], [4.0, 0.05, 2.45], [10.35, 1.57, 7.97], [1.8, 2.02, 9.35], [8.14, 2.56, 5.14], [4.58, 0.67, 7.98], [6.67, 6.62, 10.69], [3.01, 10.31, 4.74], [4.48, 1.1, 10.55], [0.21, 9.21, 10.11], [1.57, 6.82, 9.05], [9.15, 0.57, 3.04], [6.0, 3.0, 2.98], [7.99, 0.02, 6.23], [6.23, 8.23, 3.23], [5.53, 2.47, 6.26], [8.74, 3.37, 2.19], [1.22, 8.15, 4.83], [4.33, 6.25, 8.22], [5.38, 10.63, 5.49], [6.84, 2.14, 0.77], [2.85, 5.05, 3.44], [6.98, 0.22, 9.19], [2.78, 4.29, 10.06], [6.51, 0.5, 2.89], [7.6, 2.43, 7.92], [1.89, 5.67, 6.09], [5.84, 5.43, 5.25], [0.66, 9.91, 2.7], [1.36, 9.37, 7.85], [0.29, 4.49, 7.96], [3.37, 2.67, 4.48], [7.11, 7.88, 5.93], [5.4, 4.12, 10.19], [8.64, 5.24, 5.6], [3.68, 8.21, 2.83], [10.14, 7.25, 6.71], [10.37, 10.21, 5.62], [9.73, 1.27, 0.11], [6.83, 5.72, 7.81], [8.87, 8.48, 4.19], [8.28, 3.97, 10.1], [5.85, 8.58, 8.45]], "Sn": [[10.57, 5.31, 6.08], [3.88, 1.28, 5.83], [7.78, 2.04, 3.26], [5.33, 7.46, 1.53], [5.1, 1.54, 1.72], [2.47, 9.74, 1.68], [1.57, 9.84, 5.97], [1.59, 3.53, 4.13], [8.8, 8.9, 6.23], [5.04, 10.09, 9.62], [0.01, 8.01, 8.51], [8.05, 1.93, 9.89], [6.48, 0.85, 7.15], [5.55, 7.17, 6.9]]}}, "density": {"method": "The volume that VASP's r²SCAN+rVV10 gave after the learned potential's quench.", "known_error": "It was 4% from the measured density (root mean square) in 45 oxide glasses and dense films.", "g_per_cm3": 6.49}, "thermal_conductivity": {"method": "Calculated by the harmonic theory of Allen and Feldman, in r²SCAN+rVV10 without spin, by our plane-wave PAW DFT code. That relaxed the cell's atoms again at its volume, to 0.003 eV/Å, and found its force constants by perturbation theory, at 500 eV and Γ. They were interpolated to 4×4×4 wavevectors, with the long-ranged forces of the Born charges. A mode's diffusivity sums its couplings to the others by the heat flux, and we gave that sum's delta function a Gaussian's standard deviation of 1.1 meV, which is four spacings of the lower half of the modes. The modes have Bose–Einstein statistics, and the structure is frozen at every temperature. Anharmonicity, the long free paths of sound waves, any electrons' heat and a film's interfaces are left out.", "known_error": "It usually reads low, and it failed its check on films. For about 55 bulk oxide glasses at room temperature, it gave a median 0.8 of the measured value, and 0.65 to 1.1 for eight in ten. About a quarter of those were measured as diffusivities, which we multiplied by our own heat capacities. For 19 oxide and nitride films the median was 0.8 too, but that range was 0.5 to 1.6, and it predicted the changes between one laboratory's films no better than assuming none. In–Zn and In–Ga–Zn oxides read 0.45 to 0.75, and no oxide of Hf or Zr could be checked. Other temperatures are nearly unchecked, and the cold values can be much lower still, as Si₃N₄'s was at 100 K.", "at_300_k_w_per_m_k": 0.802, "along_x_y_and_z_at_300_k_w_per_m_k": [0.839, 0.783, 0.783], "by_temperature_w_per_m_k": {"100 K": 0.441, "150 K": 0.585, "200 K": 0.684, "250 K": 0.753, "300 K": 0.802, "400 K": 0.861, "500 K": 0.893, "600 K": 0.912}}, "dielectric_response": {"method": "Perturbation theory in r²SCAN+rVV10 by our DFT code, on a shifted 2×2×2 mesh, with the ions' part from the harmonic modes at Γ. One soft mode can dominate that part in a cell.", "known_error": "These weren't themselves checked against measurements. In 356 oxide cells both constants were a median 2% above those of a method in VASP, whose static constant erred by about 25% against measured oxides. That one was 1.6 to 1.8 times too high for five of nine films with much La or Zr, and only 0.4 to 0.6 of the four highest measured constants, those of Nb₂O₅, SrTa₂O₆, LaLuO₃ and a bismuth borate.", "electronic_dielectric_constant": 4.28, "static_dielectric_constant": 14.2, "mean_born_charges_e": {"Ga": 3.07, "In": 3.33, "O": -2.1, "Sn": 4.05}}, "run_times": ["r²SCAN+rVV10 relaxation, perturbation theory with a field and Allen–Feldman sums in our DFT code (97 atoms): 637 s on 16 vCPUs (AMD EPYC)."]}